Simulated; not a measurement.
{"formula": "Sc5Ga2", "space_group": "Ibam", "property": "relaxed structure and formation energy", "method": {"name": "r²SCAN", "program": "dft", "known_error": "On alloys and other crystals with few anions or none in our tests, it missed measured formation enthalpies by 0.05 eV per atom and volumes by 1.5% on average. Its competing phases and elements may have used any of our builds. Put on one zero, their energies agreed within 0.13 meV per atom in nine of ten, but about one magnetic run in fifty ended in another state."}, "notes": ["A learned potential took the relaxation's first steps, and DFT finished it. No distortion of lower symmetry was looked for, except any that an order of spins or orbitals brings, so the crystal may be unstable against one.", "The hull is built from a list of measured and predicted phases of these elements, in the same method. Most of those were relaxed by a learned potential and then loosely by DFT, which in a few left the potential's cell as it was.", "In our tests the cohesive energies of 22 transition metals missed by 0.4 eV per atom on average, and a compound carries its elements' errors in proportion.", "The states at the Fermi level are averaged over about 0.1 eV.", "A label such as Sc1 counts that element's sites, in the structure's order.", "The formation energy is relative to hcp Sc (ferromagnetic in r²SCAN, unlike the real metal; the moments lower that metal by about 40 meV per Sc atom) and α-Ga.", "Our list of phases has no other structure of this formula, so none was compared."], "caution": "Some of these results are doubtful; see the notes after them.", "structure": {"cell": {"a": 7.325, "b": 13.664, "c": 5.995}, "sites": [["Sc", "4a", 0, 0, 0.25], ["Sc", "8g", 0, 0.2305, 0.25], ["Sc", "8j", 0.1532, 0.416, 0], ["Ga", "8j", 0.227, 0.6246, 0]], "relaxed_in": "r²SCAN", "before_relaxation": {"source": "a calculated one from the Alexandria database", "space_group": "Ibam", "cell": {"a": 7.414, "b": 13.421, "c": 6.034}, "sites": [["Sc", "4a", 0, 0, 0.25], ["Sc", "8g", 0, 0.2292, 0.25], ["Sc", "8j", 0.1602, 0.4142, 0], ["Ga", "8j", 0.2213, 0.6271, 0]]}}, "values": {"formation_energy_eV_per_atom": -0.4, "energy_above_hull_meV_per_atom": 66, "cohesive_energy_eV_per_atom": 4.09, "band_gap_eV": 0.0, "states_at_fermi_level_per_eV_per_atom": 0.94, "unenhanced_sommerfeld_coefficient_mJ_per_K2_per_mol_of_atoms": 2.22, "density_g_per_cm3": 4.03, "volume_Å3_per_atom": 21.43, "magnetic_order": "ferromagnetic", "kind_of_order_is_decided_in_this_method": false, "net_moment_μB_per_formula_unit": 2.48, "dimensions_of_bonding": 3, "is_polar": false, "nearest_neighbours_Å": {"Sc–Ga": 2.84, "Sc–Sc": 3.0}, "neighbours": {"Sc1": "8 Sc (2 at 3.00, 2 at 3.15 and 4 at 3.16 Å) and 4 Ga at 3.02 Å [distorted cuboctahedron]", "Sc2": "4 Ga (2 at 2.89 and 2 at 2.99 Å) and 7 Sc (2 at 3.00, 3 at 3.15 and 2 at 3.57 Å)", "Sc3": "4 Ga (1 at 2.84, 1 at 2.90 and 2 at 3.10 Å) and 7 Sc at 3.15 to 3.57 Å", "Ga": "10 Sc at 2.84 to 3.10 Å"}, "lowest_mixture_of_other_formulas": [{"formula": "Sc2Ga", "space_group": "P6_3/mmc", "share_of_atoms": 0.857, "formation_energy_eV_per_atom": -0.543, "structure_is_by_analogy": true}, {"formula": "Sc", "share_of_atoms": 0.143}], "energy_above_that_mixture_meV_per_atom": 66}, "notes_on_the_results": {"notes": ["Another state ties with parallel spins, which are shown by convention.", "The magnetic order is undecided, since the lowest states are too close to rank with confidence. DFT often gives a metal weak moments that the real one lacks, so this one's may not be real."]}, "run_times": {"relaxation_and_ground_state": ["The learned potential PET-MAD, first guess at the structure, which DFT may not use (14 atoms): 13 s on 4 vCPUs (Intel Xeon).", "r²SCAN single point, 2 runs (14 atoms): 13 s (120 k-points, light settings) and 26 s (32 k-points, spin-polarised) on 4 vCPUs (AMD EPYC).", "r²SCAN single point, 17 runs (spin-polarised): from 11 s (14 atoms, 120 k-points, light settings) to 73 s (28 atoms, 160 k-points) on 16 vCPUs, summing to 9.4 min.", "r²SCAN relaxation, 3 runs (spin-polarised): from 42 s (14 atoms, 135 k-points, 6 steps) to 2.8 min (28 atoms, 64 k-points, 7 steps) on 16 vCPUs (Intel Xeon), summing to 4.4 min.", "r²SCAN single point, 3 runs (14 atoms, 120 k-points, spin-polarised, light settings): 2.7 to 4.2 min each on 16 vCPUs (AMD EPYC), summing to 10 min.", "r²SCAN single point with band energies (14 atoms, 320 k-points, bands at 132 k-points, spin-polarised): 54 s on 16 vCPUs (Intel Xeon).", "Together these used 6.7 vCPU-hours."]}}